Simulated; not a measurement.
{"title": "Diffusion of Ru through TiN, by Ti vacancies", "series": ["Guests in TiN, on the Ti site", "Ru in conducting nitrides, on a metal's site"], "method": "Plane-wave PAW DFT in our DFT code, in a neutral periodic cell of the ideal crystal, of fixed size, at 0 K, with no zero-point energy or spin–orbit coupling. The learned potential PET-OMat-S 1.0 proposed starting structures, and gives none of the values. r²SCAN relaxed them with quicker settings: a 2×2×2 k-mesh, a smearing of 0.2 eV, coarser grids, larger cores for a host's late metals, and plane waves that fade out around 390 eV. r²SCAN's energies are single points at those structures, on a 6×6×6 mesh (interpolated from a coarser one) with that cutoff at 510 eV and a search for lower electronic and magnetic states, and are extrapolated from a smearing of 0.1 eV to none. PBEsol, RPBE and optB86b-vdW gave single points on the coarse mesh, with spin only where r²SCAN has moments and with those structures stretched to each one's own lattice, and take r²SCAN's correction for the mesh. HSE06 did likewise at r²SCAN's lattice, for r²SCAN's lowest form and highest saddle alone, though a hybrid on so coarse a mesh is unreliable in a conductor.", "search": "The potential found 4 forms and tried 31 paths between them. r²SCAN then made 5 relaxations, screened the saddles that could matter by single points, and made 5 climbing-image elastic bands, from bent starts. No saddle's vibrations were calculated. The search allows one vacancy, within 5.4 Å of the guest, and at most one host atom on a wrong site, so it leaves out clusters of vacancies. This is diffusion through the perfect lattice, while in a real film grain boundaries are often much faster.", "definitions": "The migration barrier is the highest saddle of the lowest path found on which the guest can travel without end, over the defect's lowest form. The pair has to travel as a whole, so the vacancy must also get round the guest, or leave it and come back. A binding energy is positive where the two attract. The activation energies are the highest saddle over the lone guest on its site, with and without the cost of making the vacancy, and hold at low temperature while few guests are paired. But where a vacancy costs less than the binding energy, most guests on these sites are paired in equilibrium, so the one with equilibrium vacancies counts from the pair, and equals the migration barrier. Clusters aren't allowed for. A guest that prefers another sort of site has to pay that difference too. A removed host atom goes to a reservoir at either of two limits. Each is where the host meets that pure element (hexagonal close-packed Ti; N₂ gas) or, if that comes first, where the other element's vacancies cost nothing. Each method has its own limits, which are named as in r²SCAN. These are outer bounds, which ignore antisites, the host's other compounds and any that the guest would form. A relaxation volume is by how much the defect would swell a free crystal, and directions are on the conventional cell's three axes.", "known_errors": "Against measurements, the main method's activation energies with equilibrium vacancies, taken at a pure element's chemical potential or midway between the two and not at these records' narrower limits, were 51% off on average (2.25 eV, and at worst 101% too high, for Mo in MoSi₂) for 10 cases in TiC, ZrC, NbC, NiAl, MoSi₂, TiSi₂, CoSi₂ and TiN, and 9 were too high. That misses our mark for the values. The other functionals erred alike. The cell's size and the search's limits explain a part. The rest, which wasn't tested, is probably that real samples are off stoichiometry, and diffuse by clusters of defects or along boundaries. So diffusion in a real film may be many decades faster. The barrier wasn't checked apart from the other terms. In tests, a final mesh 1.6 times as dense moved 9 barriers by 0.01 eV on average (0.4% of their size, and 0.03 eV at most), and 21 vacancies' formation energies by 0.03 eV on average (1.4% of their size, and 0.13 eV at most). Cells of twice the size moved 14 barriers by 0.09 eV on average (3.0% of their size, and 0.39 eV at most), and 12 vacancies' formation energies by 0.07 eV on average (2.3% of their size, and 0.29 eV at most). VASP in our DFT code's place moved 7 barriers by 0.01 eV on average (0.3% of their size, and 0.02 eV at most), and 4 vacancies' formation energies by 0.01 eV on average (0.3% of their size, and 0.02 eV at most). The search can miss a lower path or form. Of 53 routes that a test searched again, twice as hard and with other potentials, 4 ended with a saddle or a resting form over 0.1 eV lower, and 2 with one that much higher, by up to 23% of the barrier. Binding energies are less sure in proportion. The denser mesh moved 7 of them by 0.03 eV on average (9% of their size, and 0.06 eV at most), and the larger cells moved 10 by 0.04 eV (10%, and 0.14 eV at most).", "host": {"name": "TiN", "structure": "rock salt", "space_group": "Fm-3m (225)", "r²SCAN lattice constants, Å": [4.232, 4.232, 4.232], "r²SCAN bulk modulus, GPa": 296, "supercell": "128 sites, at least 11.97 Å from their images", "formation energy, eV per atom": {"r²SCAN": -1.95, "PBEsol": -1.93, "RPBE": -1.52, "optB86b-vdW": -1.94}, "r²SCAN mean Bader charges, e": {"Ti": 1.83, "N": -1.83}, "r²SCAN chemical potentials, in eV from the pure elements'": {"Ti-rich (where N vacancies cost nothing)": {"Ti": -0.89, "N": -3.01}, "N-rich (where Ti vacancies cost nothing)": {"Ti": -3.11, "N": -0.8}}}, "values": {"migration barrier, eV": {"r²SCAN": 3.63, "PBEsol": 3.72, "RPBE": 3.28, "optB86b-vdW": 3.64, "HSE06": 3.67}, "vacancy's formation energy, eV": {"against pure Ti": {"r²SCAN": 3.11, "PBEsol": 3.63, "RPBE": 2.75, "optB86b-vdW": 3.46}, "Ti-rich (where N vacancies cost nothing)": {"r²SCAN": 2.22, "PBEsol": 2.54, "RPBE": 1.76, "optB86b-vdW": 2.52}, "N-rich (where Ti vacancies cost nothing)": {"r²SCAN": 0.0, "PBEsol": 0.0, "RPBE": 0.0, "optB86b-vdW": 0.0}}, "activation energy with equilibrium vacancies, eV": {"Ti-rich (where N vacancies cost nothing)": {"r²SCAN": 5.55, "PBEsol": 5.96, "RPBE": 4.75, "optB86b-vdW": 5.86}, "N-rich (where Ti vacancies cost nothing)": {"r²SCAN": 3.63, "PBEsol": 3.72, "RPBE": 3.28, "optB86b-vdW": 3.64}}, "binding energy of the lowest pair, eV": {"r²SCAN": 0.29, "PBEsol": 0.3, "RPBE": 0.29, "optB86b-vdW": 0.29}, "activation energy at a fixed concentration of vacancies, eV": {"r²SCAN": 3.34, "PBEsol": 3.42, "RPBE": 2.99, "optB86b-vdW": 3.35}, "r²SCAN binding energy of a pair 5.18 Å apart, partly with the quicker settings, eV": 0.02, "the path's highest hop that moves the guest": {"in which": "the guest moves 2.82 Å", "its top over the lowest pair, eV": {"r²SCAN": 2.96, "PBEsol": 3.24, "RPBE": 2.74, "optB86b-vdW": 3.11}}, "directions": "That barrier is for travel in all three dimensions.", "agreement": "r²SCAN, PBEsol, RPBE and optB86b-vdW put the migration barrier from 3.28 to 3.72 eV, a spread of 12% of r²SCAN's value."}, "rates": {"about": "Each is log₁₀ of a rate in s⁻¹, as ν exp(−E/kT) with that functional's energy. ν is 6.5 THz, the frequency in a sine-shaped well of the limiting hop's r²SCAN height, length and mass. That leaves out the entropy and the number of equivalent hops, which can add two or more decades, and an error of 0.1 eV is 0.75 decades at 400 °C.", "one pair's passages over the highest saddle": {"100 °C": {"r²SCAN": -36.2, "PBEsol": -37.4, "RPBE": -31.5, "optB86b-vdW": -36.3}, "400 °C": {"r²SCAN": -14.4, "PBEsol": -15.0, "RPBE": -11.7, "optB86b-vdW": -14.4}, "800 °C": {"r²SCAN": -4.2, "PBEsol": -4.7, "RPBE": -2.6, "optB86b-vdW": -4.3}}}, "the lowest form, in r²SCAN": {"form": "The guest is on a site of Ti, 0.02 Å from its centre. Empty site: Ti (4.3 Å from the guest).", "guest's nearest atoms' distances, Å": {"N": [2.12, 2.15, 2.15, 2.15, 2.15, 2.16]}, "guest's Bader charge, e": 0.97, "guest's Bader volume, Å³": 11.8, "guest's moment, μB": 0.0, "relaxation volume, Å³": -2.6, "atoms around the guest (x y z from it, Å)": "N 2.12 0.00 0.00; N 0.03 0.00 -2.15; N 0.03 -2.15 0.00; N 0.03 2.15 0.00; N 0.03 0.00 2.15; N -2.16 0.00 0.00; Ti -2.08 0.00 -2.09; Ti -2.08 -2.09 0.00; Ti -2.09 2.10 0.00; Ti -2.09 0.00 2.10; Ti 0.02 -2.11 -2.11; Ti 0.02 2.12 -2.11; Ti 0.02 -2.11 2.12; Ti 0.02 2.11 2.11; Ti 2.19 0.00 2.06; Ti 2.19 2.06 0.00; Ti 2.20 0.00 -2.06; Ti 2.20 -2.06 0.00"}, "the highest saddle, in r²SCAN": {"on a hop in which": "an atom of Ti moves 2.82 Å", "that atom's nearest atoms' distances, Å": {"N": [1.86, 1.87, 2.08, 2.08], "Ru": [2.41]}, "guest's nearest atoms' distances, Å": {"N": [2.08, 2.08, 2.08, 2.22, 2.22, 2.28], "Ti": [2.41]}, "guest's Bader charge, e": 0.9, "guest's Bader volume, Å³": 11.7, "guest's moment, μB": 0.0, "relaxation volume, Å³": 4.1, "atoms around the guest (x y z from it, Å)": "N 0.14 -0.11 -2.07; N -2.07 -0.11 0.14; N 0.16 2.07 0.16; N 2.20 -0.17 0.25; N 0.25 -0.17 2.20; N -0.07 -2.28 -0.07; Ti 1.19 -1.72 1.19; Ti -1.97 -0.11 -1.97; Ti 0.15 2.02 -1.98; Ti -1.98 2.02 0.15; Ti 2.26 -0.17 -1.94; Ti -1.95 -0.17 2.26; Ti 0.16 1.99 2.27; Ti 2.27 1.99 0.16; Ti 0.18 -2.25 -2.04; Ti -2.04 -2.25 0.18; Ti 2.42 0.04 2.42; N -1.96 2.01 -1.96"}, "path": {"about": "Energies here are r²SCAN's with the quicker settings, over form A, which is the lowest with the final ones. These hops can be repeated without end, and each round advances the guest by 1.5 Å along [1 1 0] on average.", "forms": {"A": {"energy, eV": 0.0, "form": "The guest is on a site of Ti, 0.02 Å from its centre. Empty site: Ti (4.3 Å from the guest)."}, "B": {"energy, eV": 0.26, "form": "The guest is on a site of Ti, 0.08 Å from its centre. Empty site: Ti (2.9 Å from the guest)."}}, "hops": [{"from": "B", "to": "B", "in which": "an atom of Ti moves 2.82 Å", "top, eV": 3.64}, {"from": "B", "to": "B", "in which": "the guest moves 2.82 Å", "top, eV": 2.99}]}, "run_times": ["r²SCAN relaxation of the perfect supercell, in our DFT code (128 atoms): 56 s on 16 vCPUs (AMD EPYC).", "r²SCAN single points at the full cutoff, on the fine mesh with a search for lower electronic states, and on the coarse mesh, in our DFT code, 6 runs (127 to 128 atoms): 344 to 719 s each on 32 vCPUs (AMD EPYC).", "single points in PBEsol, RPBE, optB86b-vdW, in our DFT code, 4 runs (127 to 128 atoms): 116 to 1,533 s each on 8 vCPUs (AMD EPYC).", "relaxations of a reference crystal or molecule in each functional, in our DFT code, 8 runs (2 atoms): 6 to 17 s each on 8 vCPUs (AMD EPYC).", "a search for forms and paths with the learned potential PET-OMat-S 1.0, which only proposes structures (127 atoms): 574 s on 8 vCPUs (AMD EPYC).", "a stretch of the search for the lowest path, which is many r²SCAN relaxations and elastic bands, in our DFT code, 3 runs (127 atoms): 2 to 3,836 s each on 16 vCPUs (AMD EPYC).", "single points in HSE06, in our DFT code (127 atoms): 49 s on one H200.", "a search for single sites' forms with the learned potential PET-OMat-S 1.0, which only proposes structures, 2 runs (127 to 128 atoms): 73 to 436 s each on 4 vCPUs (AMD EPYC).", "r²SCAN relaxations of one site, in our DFT code, 2 runs (127 to 128 atoms): 64 to 238 s each on 8 vCPUs (AMD EPYC)."]}